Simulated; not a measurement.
{"formula": "Ta2TeSe8", "space_group": "I422", "property": "band gap", "method": {"name": "HSE06, without phonons or spin–orbit coupling, but for the values that name the coupling", "program": "dft", "known_error": "In our tests HSE06 closed several narrow gaps, of up to 0.3 eV, and an optical one of 0.75 eV. A zero can also be false where the real crystal has a lower symmetry."}, "notes": ["The calculation keeps the crystal's symmetry, so it could miss a gap that needs orbitals or charges to order, or atoms to pair."], "caution": "The crystal's structure or ground state is in some doubt; see the notes after the results.", "values": {"band_gap_eV": 0.0, "band_gap_with_spin_orbit_eV": 0.0}, "structure": {"cell": {"a": 9.497, "c": 12.76}, "sites": [["Ta", "4c", 0, 0.5, 0], ["Ta", "4d", 0, 0.5, 0.25], ["Te", "4e", 0, 0, 0.1067], ["Se", "16k", 0.0475, 0.2834, 0.369], ["Se", "16k", 0.1204, 0.3096, 0.8811]], "relaxed_in": "r²SCAN+rVV10", "starting_structure": "a guess, made by putting other elements into another crystal's structure, and relaxing or resizing it with learned potentials"}, "ground_state": {"method": "r²SCAN+rVV10", "program": "dft", "energy_above_hull_meV_per_atom": 16, "band_gap_eV": 0.0, "band_gap_with_spin_orbit_eV": 0.0, "magnetic_order": "none"}, "notes_on_the_results": {"notes": ["The valence and conduction bands overlap, by at least 0.08 eV.", "When HSE06 is made self-consistent with spin–orbit coupling, any gap is still under 0.05 eV.", "The remaining notes are on the crystal's structure and ground state.", "The ground state's bands, in r²SCAN+rVV10, touch or overlap only slightly, and that functional can close a real gap."]}, "run_times": {"this_property": ["HSE06 single point with band energies (22 atoms, 3×3×3 k-mesh, bands at 8 k-points): 78 s on 32 vCPUs (AMD EPYC).", "HSE06 single point (22 atoms, 3×3×3 k-mesh): 59 s on 16 vCPUs (AMD EPYC).", "HSE06+SOC single point with band energies (22 atoms, 3×3×3 k-mesh, bands at 2 k-points): 27 min on 8 vCPUs (AMD EPYC).", "Together these used 4.5 vCPU-hours."]}}